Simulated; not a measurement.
{"formula": "KNaTlI3", "space_group": "P2_1/m", "property": "orbital make-up of the electronic states", "method": {"name": "r²SCAN+rVV10, with Löwdin's projections of the states", "program": "our DFT code", "known_error": "In our tests on 61 crystals, our DFT code and VASP agreed within 0.05 eV on a centre and 1 point on a share nine times in ten, but another choice of orbitals often changes a share by 10 to 60% of itself, and typically moves a centre by 0.1 eV, or by 0.3 for an early metal's d and 0.7 for a metal's p."}, "notes": ["Our DFT code projects the states on free atoms' orbitals, made orthogonal by Löwdin's method, and our own script averages over energy, so counts and shares are approximate.", "A shell's centre is the mean energy of the middle 80% of its filled states, over all its element's atoms, and its marks are the means around their 10% and 90% points. Its count includes its share of the bonds, so a formally empty shell has one too.", "Energies are from the valence-band top, and states are counted down to −17 eV. A shell may have gaps between its marks, so its centre is a mean and needn't be a level. Weight in a distant band can pull a mark far out, and the centre too.", "The shares of the highest filled and the lowest empty state are means over any states that are degenerate with them. Those within 0.3 eV can differ, since a flatter band nearby can outweigh that state.", "The rest of the states lies in shells that aren't named, such as most elements' outer s, or in no orbital, as between the atoms. Most metals' empty p shells aren't projected on, so their neighbours' counts and shares take in part of that weight.", "These states are calculated without spin–orbit coupling, which would split I 5p and Tl 6p.", "The remaining notes are on the crystal's structure and ground state.", "Without spin–orbit coupling, the gap in r²SCAN+rVV10 of a halide of Tl or Pb is typically about 10% too narrow.", "With spin–orbit coupling a gap in r²SCAN+rVV10 is usually too narrow, so it needn't be nearer the real one than the gap without."], "caution": "The crystal's structure or ground state is in some doubt; see the notes after the results.", "structure": {"cell": {"a": 9.006, "b": 5.149, "c": 10.967, "beta": 109.73}, "sites": [["K", "2e", 0.1992, 0.25, 0.2444], ["Na", "2e", 0.1644, 0.25, 0.6313], ["Tl", "2e", 0.6491, 0.25, 0.1121], ["I", "2e", 0.1016, 0.25, 0.8918], ["I", "2e", 0.5482, 0.25, 0.7887], ["I", "2e", 0.7912, 0.25, 0.499]], "relaxed_in": "r²SCAN+rVV10", "starting_structure": "a calculated one from the Alexandria database"}, "values": {"filled_shells": {"K 3p": {"electrons_per_atom": 6.0, "centre_eV": -13.18, "lower_mark_eV": -13.2, "upper_mark_eV": -13.1}, "Tl 6s": {"electrons_per_atom": 1.9, "centre_eV": -4.07, "lower_mark_eV": -5.0, "upper_mark_eV": -0.3}, "Tl 6p": {"electrons_per_atom": 1.0, "centre_eV": null, "lower_mark_eV": null, "upper_mark_eV": -1.1}, "I 5p": {"electrons_per_atom": 5.5, "centre_eV": -1.3, "lower_mark_eV": -2.2, "upper_mark_eV": -0.5}}, "shares_within_0.3_eV_of_the_valence_band_top_percent": {"I 5p": 80, "Tl 6s": 18, "Tl 6p": 1, "the rest": 2}, "shares_within_0.3_eV_of_the_conduction_band_bottom_percent": {"Tl 6p": 72, "I 5p": 15, "Tl 6s": 1, "the rest": 11}, "shares_of_the_highest_filled_state_percent": {"I 5p": 79, "Tl 6s": 19, "the rest": 1}, "shares_of_the_lowest_empty_state_percent": {"Tl 6p": 76, "I 5p": 12, "Tl 6s": 1, "the rest": 12}}, "ground_state": {"method": "r²SCAN+rVV10", "program": "our DFT code", "energy_above_hull_meV_per_atom": 74, "magnetic_order": "none"}, "notes_on_the_results": {"notes": ["Part of Tl 6p lies far down, among the s bands, which pull its lower mark down to −11.5 eV, and can pull its centre too, which comes out at −3.16 eV, so neither is given as a value.", "The highest energy at which K 3p holds most of the states is −13.10 eV, and the next band begins 1.30 eV above that.", "The remaining notes are on the crystal's structure and ground state.", "The crystal's relaxation moved far from the starting structure."]}, "run_times": {"this_property": ["Our DFT code, r²SCAN+rVV10 single point with density of states (12 atoms, 45 k-points, 462-point k-mesh for the density of states): 58 s on 16 vCPUs (Intel Xeon)."]}}